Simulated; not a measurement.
{"formula": "NaCu2O2", "space_group": "Pnma", "property": "electric field gradients and quadrupole couplings", "method": {"name": "r²SCAN+U (U = 3 eV on Cu)", "program": "dft", "known_error": "In our tests on 74 crystals, none a known magnet or with a U, 83 quadrupole couplings lay typically 10% from the measured ones, but small ones can be far off, and in four salts with nearly degenerate d orbitals Fe's Mössbauer splittings were mostly 1.6 to 3 times too large."}, "notes": ["The gradients are for atoms at rest. Vzz is the tensor's principal value of largest size. A coupling is the size of eQVzz/h, for the isotope's tabulated quadrupole moment Q (Stone, IAEA, INDC(NDS)-0833, 2021). A site's number counts its element's sites in the structure's order.", "The gradients are those of the magnetic state, whose order, uneven filling of the orbitals or slight distortion can give a site a gradient or an asymmetry that the structure's symmetry forbids. Where it makes a site's atoms differ, the largest is given. An NQR line leaves out the hyperfine field of that order, which would split it.", "The remaining notes are on the crystal's structure and ground state.", "In our tests on ten oxides and oxychlorides of divalent Cu, the gap in r²SCAN with a U missed measured ones by 0.4 eV on average, and was from 1.0 too narrow to 0.4 too wide.", "r²SCAN+U can choose the wrong magnetic order, or give one to a crystal that really has none."], "caution": "Some of these results are doubtful; see the notes after them.", "structure": {"cell": {"a": 6.139, "b": 2.924, "c": 13.163}, "sites": [["Na", "4c", 0.1496, 0.25, 0.0771], ["Cu", "4c", 0.1097, 0.25, 0.7574], ["Cu", "4c", 0.1367, 0.25, 0.3899], ["O", "4c", 0.0764, 0.25, 0.6179], ["O", "4c", 0.1451, 0.25, 0.8981]], "relaxed_in": "r²SCAN+U (U = 3 eV on Cu)", "starting_structure": "a calculated one from the Materials Project"}, "values": {"sites": {"Na": {"Vzz_1e21_V_per_m2": -1.12, "asymmetry": 0.74, "isotope": "23Na", "quadrupole_coupling_size_MHz": 2.81, "highest_NQR_line_MHz": 1.53}, "Cu1": {"Vzz_1e21_V_per_m2": -10.9, "asymmetry": 0.05, "Vzz_axis": "towards a neighbouring O", "isotope": "63Cu", "quadrupole_coupling_size_MHz": 57.7, "highest_NQR_line_MHz": 28.9}, "Cu2": {"Vzz_1e21_V_per_m2": -5.89, "asymmetry": 0.25, "Vzz_axis": "at 89° to its shortest bond (to O)", "isotope": "63Cu", "quadrupole_coupling_size_MHz": 31.3, "highest_NQR_line_MHz": 15.8}, "O1": {"Vzz_1e21_V_per_m2": -2.32, "asymmetry": 0.83, "isotope": "17O", "quadrupole_coupling_size_MHz": 1.44, "highest_NQR_line_MHz": 0.391}, "O2": {"Vzz_1e21_V_per_m2": -1.84, "asymmetry": 0.87, "isotope": "17O", "quadrupole_coupling_size_MHz": 1.14, "highest_NQR_line_MHz": 0.308}}}, "ground_state": {"method": "r²SCAN+U", "program": "dft", "energy_above_hull_meV_per_atom": 0, "magnetic_order": "antiferromagnetic"}, "notes_on_the_results": {"notes": ["By Löwdin's projections, Cu1's d orbitals hold 9.71 electrons, and dxy + dx²−y² − (dxz + dyz)/2 − dz² is +0.25, with z along the axis of Vzz; Cu2's d orbitals hold 9.34 electrons, and dxy + dx²−y² − (dxz + dyz)/2 − dz² is −0.54, with z along the axis of Vzz. These counts move charge from anions to cations, so they compare only between sites with like neighbours, and to about 0.03 electron. A positive imbalance makes Vzz more positive, but uneven p orbitals, which aren't counted, often outweigh it.", "Where the asymmetry is near 1, Vzz's sign and axis say little.", "The remaining notes are on the crystal's structure and ground state.", "The electrons with a U may settle in several states, and this is the lowest that a search found in this cell."]}, "run_times": {"this_property": ["r²SCAN+U single point with electric field gradients (40 atoms, 80 k-points, spin-polarised): 89 s on 16 vCPUs (AMD EPYC).", "r²SCAN+U single point (40 atoms, 80 k-points, spin-polarised): 2.1 min on 16 vCPUs (AMD EPYC).", "Together these used 58 vCPU-minutes."]}}